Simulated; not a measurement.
{"formula": "AgZn3", "space_group": "P6_3/mmc", "property": "optical response and colour of a metal", "method": {"name": "r²SCAN", "program": "dft", "known_error": "In our tests on 21 metals, its reflectance near 633 nm missed the measured one by 4 percentage points in the median, but by 19 to 28 in copper, TiN and AuAl₂, and in an earlier test by 38 in VN."}, "notes": ["The spectrum is that of independent particles, without local fields or spin–orbit coupling. The free electrons' damping isn't calculated, but taken as 0.1 eV. The transitions between bands are smeared by 0.1 eV, and their lifetimes, which would smooth peaks and dips, are left out.", "A reflectance is a flat surface's at normal incidence, and the colour is that of its mirror reflection in daylight. They and ε are means over polarisations. The film is free-standing and has that mean ε, and the sunlight is AM1.5G. The sphere is far smaller than the wavelength, and a value for a range is a mean over photon energy. The dip is the lowest clear local minimum from 390 to 750 nm, and its place is only rough.", "r²SCAN puts the filled d bands of Ag too high, so any transitions from them begin too low, in a true metal by some tenths of an eV.", "The lowest plasmon is taken as the first energy at which ε₁ rises through zero with an ε₂ under 2, or under 5 if that zero is sharp. The strongest peak of energy loss can lie far higher. Over 8 eV ε₁ often grazes zero, so the plasmon can be many eV wide, and another zero could have counted. Its energy hasn't been tested against measurement."], "structure": {"cell": {"a": 5.579, "c": 4.386}, "sites": [["Ag", "2c", "1/3", "2/3", 0.25], ["Zn", "6h", 0.836, 0.672, 0.25]], "relaxed_in": "r²SCAN", "starting_structure": "a calculated one from the Alexandria database"}, "values": {"unscreened_plasma_energy_of_free_electrons_eV": 9.02, "polarisation_of_plasmon_and_onset": "none, as they are those of the mean ε", "lowest_plasmon_eV": 11.93, "interband_onset_eV": null, "reflectance_percent": {"450 nm": 72, "550 nm": 65, "633 nm": 59, "650 nm": 57}, "permittivity_at_633_nm": {"ε1": -1.3, "ε2": 26}, "dip_in_reflectance": {"wavelength_nm": 720, "reflectance_percent": 49}, "interband_ε2": {"0.5 eV": 26, "0.75 eV": 9.0, "1 eV": 7.8, "1.25 eV": 6.4, "1.5 eV": 5.6, "2 eV": 26, "3 eV": 16, "5 eV": 2.1}, "plasmonic_quality_−ε1/ε2_at_633_nm": 0.05, "colour_CIELAB": {"L*": 84, "a*": -1, "b*": -6, "C*": 6}, "sunlight_absorbed_by_an_opaque_piece_percent": 23, "daylight_through_a_10_nm_film_percent": 14, "width_of_hyperbolic_range_eV": 0.0, "absorption_of_a_small_sphere_in_water_um2_per_um3": {"400 to 700 nm": 9.1, "700 to 1350 nm": 4.6}, "mean_interband_ε2_from_800_to_2500_nm": 9.3}, "ground_state": {"method": "r²SCAN", "program": "dft", "energy_above_hull_meV_per_atom": 8, "magnetic_order": "none"}, "notes_on_the_results": {"notes": ["The mean ε₁ first rises through zero at 1.78 eV, but with an ε₂ of 17 that is too damped to count as a plasmon. The lowest zero that is sharp, or has little loss, is the plasmon at 11.93 eV.", "Up to 8 eV, the mean ε₂ of the transitions between bands has a local peak of 28 at 2.2 eV. It is already over 1 at 0.3 eV, the lowest energy that is looked at, so no onset is given. A clear window, in which it stays under 1 just above the plasmon, is looked for only where the plasmon lies under 5 eV.", "At 633 nm, by axis, ε is 1.2 + 26i across c and −6.4 + 26i along c. Depending on the polarisation, it reflects 57% across c and 63% along c, a contrast of 5 points by the unrounded values.", "Between 0.5 and 5 eV, a small sphere of it in water absorbs with its most prominent peak at 1.65 eV, where its cross-section for each volume is 20 μm² per μm³ and ε is −5.3 + 6.7i for the polarisation that absorbs most. By 5 eV that cross-section has risen further, to 185. The sphere's plasmon needs ε₁ near −3.5 and a small ε₂.", "From 1.72 eV to 1.99 eV, ε₁ is negative for one polarisation and positive for another. But to count as hyperbolic it has to be larger in size than ε₂ in both, and no such range is 0.05 eV wide. Within that stretch it comes nearest at 1.80 eV, where ε is 3.6 + 17i across c and −5.2 + 22i along c."]}, "run_times": {"this_property": ["r²SCAN single point with independent-particle optics (8 atoms, 640 k-points, 93 bands, k·p interpolation between the k-points): 91 s on 4 vCPUs (Intel Xeon)."]}}